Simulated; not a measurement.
{"material": "amorphous As₄₃S₄₀Se₁₇", "nominal_atomic_percent": {"As": 43.0, "S": 40.0, "Se": 17.0}, "how_its_cells_were_made": "A learned potential (a NEP) cooled 6 melts of about 100 atoms (starting temperature 1200 K) at 0.7 K/ps, under 0.3 GPa, and another, PET-MAD, annealed them. VASP, in r²SCAN+rVV10 without spin, then relaxed each glass's atoms and volume at 0 K. The melts were cooled under a load, which was chosen to bring six trial glasses near their measured densities. So fast a quench leaves more disorder than a real glass has, and the composition may really crystallise or unmix.", "cell": "Number 3 of 6. One cell's values scatter about the glass's.", "atoms_in_the_cell": {"As": 42, "S": 39, "Se": 17}, "structure": {"method": "A learned potential's quench, last relaxed in r²SCAN+rVV10 by our DFT code.", "cubic_cell_side_angstrom": 13.901, "positions_angstrom": {"As": [[4.86, 1.26, 8.92], [9.09, 5.27, 4.03], [10.62, 11.58, 6.2], [7.55, 9.82, 2.67], [13.58, 0.07, 8.3], [5.56, 1.97, 0.51], [8.64, 1.19, 9.87], [6.5, 6.67, 6.23], [10.95, 3.36, 10.19], [2.05, 9.69, 5.98], [11.49, 11.89, 11.98], [13.69, 1.87, 6.49], [3.58, 5.31, 5.15], [7.11, 7.37, 2.55], [12.11, 7.29, 4.45], [10.52, 10.72, 9.34], [1.06, 11.37, 13.35], [13.66, 1.9, 1.32], [1.66, 1.53, 10.65], [11.04, 10.81, 2.55], [13.57, 7.73, 11.86], [8.24, 13.76, 4.42], [4.49, 8.27, 4.01], [5.5, 8.82, 10.61], [12.62, 6.72, 8.66], [1.47, 8.54, 10.28], [5.86, 12.5, 10.93], [4.75, 10.35, 7.71], [11.36, 9.84, 13.36], [8.16, 2.03, 3.17], [13.66, 6.15, 1.3], [11.86, 3.83, 13.24], [3.53, 11.49, 10.89], [0.32, 5.3, 7.36], [8.0, 8.79, 13.27], [4.42, 4.83, 13.62], [12.85, 13.42, 4.01], [5.75, 10.42, 4.27], [2.48, 2.95, 3.29], [5.17, 13.47, 3.47], [2.27, 4.96, 11.09], [8.07, 4.47, 8.33]], "S": [[11.37, 5.17, 4.19], [9.76, 2.02, 11.64], [0.19, 3.16, 3.15], [6.55, 6.18, 8.45], [9.47, 9.8, 3.9], [8.5, 7.08, 0.83], [1.78, 11.51, 1.57], [2.56, 12.84, 12.44], [0.16, 3.35, 13.43], [3.45, 2.74, 0.21], [13.25, 5.8, 10.66], [10.77, 9.63, 7.36], [1.06, 7.15, 13.55], [12.63, 3.69, 7.3], [3.63, 8.43, 7.03], [13.2, 1.14, 10.19], [0.05, 8.56, 8.55], [8.78, 6.51, 5.91], [3.16, 5.14, 2.93], [2.45, 9.18, 3.8], [6.19, 13.79, 5.44], [2.04, 3.44, 9.4], [9.94, 8.58, 12.09], [6.51, 3.98, 0.09], [10.06, 2.19, 8.42], [8.7, 3.23, 4.97], [12.65, 10.94, 10.29], [9.82, 10.96, 0.67], [12.91, 8.01, 2.42], [2.73, 6.74, 9.75], [7.04, 10.52, 10.52], [4.34, 1.12, 11.03], [3.37, 11.56, 6.4], [10.93, 13.07, 2.86], [4.51, 4.63, 11.39], [5.92, 13.13, 8.73], [5.79, 4.7, 5.31], [2.75, 3.21, 5.53], [11.73, 5.95, 0.15]], "Se": [[7.59, 12.87, 2.33], [4.16, 9.72, 12.41], [12.95, 11.47, 5.44], [2.67, 13.84, 4.12], [4.97, 8.1, 1.62], [13.1, 12.91, 13.42], [5.66, 2.12, 3.02], [0.36, 6.52, 5.28], [11.3, 2.41, 1.22], [11.67, 1.07, 5.4], [10.47, 12.87, 8.25], [6.75, 7.24, 11.93], [2.44, 13.68, 1.79], [9.5, 5.35, 10.01], [6.8, 10.18, 6.4], [2.12, 0.06, 8.8], [6.85, 2.89, 9.83]]}}, "density": {"method": "The volume that VASP's r²SCAN+rVV10 gave after the learned potential's quench.", "known_error": "It was about 4% under the measured density in 32 chalcogenide glasses and films.", "g_per_cm3": 3.55}, "thermal_conductivity": {"method": "Calculated by the harmonic theory of Allen and Feldman, in r²SCAN+rVV10 without spin, by our plane-wave PAW DFT code. That relaxed the cell's atoms again at its volume, to 0.003 eV/Å, and found its force constants by perturbation theory, at 300 eV and Γ. They were interpolated to 4×4×4 wavevectors, with the long-ranged forces of the Born charges. A mode's diffusivity sums its couplings to the others by the heat flux, and we gave that sum's delta function a Gaussian's standard deviation of 0.52 meV, which is four spacings of the lower half of the modes. The modes have Bose–Einstein statistics, and the structure is frozen at every temperature. Anharmonicity, the long free paths of sound waves, any electrons' heat and a film's interfaces are left out.", "known_error": "It usually reads low, and it failed its check on changes. For about 35 chalcogenide glasses and films at room temperature, it gave a median of about 0.75 of the measured value, and 0.6 to 1.15 for eight in ten. Most bulk selenides read about 0.7, as did Ge₂Sb₂Te₅, the best-measured film, while one laboratory's films and two Te-rich glasses mostly read high. It followed the changes among bulk Ge–Ga–Se glasses, but among like tellurides it did worse than assuming none. Other temperatures are unchecked, and many such glasses soften or crystallise below 600 K.", "at_300_k_w_per_m_k": 0.15, "along_x_y_and_z_at_300_k_w_per_m_k": [0.162, 0.128, 0.159], "by_temperature_w_per_m_k": {"100 K": 0.129, "150 K": 0.14, "200 K": 0.145, "250 K": 0.148, "300 K": 0.15, "400 K": 0.151, "500 K": 0.152, "600 K": 0.153}}, "dielectric_response": {"method": "Perturbation theory in r²SCAN+rVV10 by our DFT code, on one shifted k-point, with the ions' part from the harmonic modes at Γ. One soft mode can dominate that part in a cell.", "known_error": "These weren't checked against measurements, and defect levels in a quenched cell's gap can inflate them. In 99 chalcogenide cells the electronic constant was a median 6% above that of a method in VASP, and the static one 9%. In this cell, the program warned that the k-points may be too few for this response.", "electronic_dielectric_constant": 7.02, "static_dielectric_constant": 12.1, "mean_born_charges_e": {"As": 1.77, "S": -1.4, "Se": -1.18}}, "run_times": ["r²SCAN+rVV10 relaxation, perturbation theory with a field and Allen–Feldman sums in our DFT code (98 atoms): 839 s on 16 vCPUs (AMD EPYC)."]}